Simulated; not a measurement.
{"formula": "Ca2ZnAsN", "space_group": "P2_1/m", "property": "Seebeck coefficient against doping and temperature", "of": {"carriers": "holes"}, "method": {"name": "Boltzmann equation at a constant relaxation time, on HSE06's bands with spin–orbit coupling, as our own script fitted them to its levels and r²SCAN's", "program": "The DFT code and BoltzTraP2 26.3.1", "known_error": "In our only tests with gaps over 1 eV in r²SCAN, on three oxides and TiCoSb, whose gaps reach 2.2 eV, it fell short of all 14 measured coefficients, typically by a third."}, "notes": ["BoltzTraP2 interpolated the bands from 665 k-points that symmetry leaves distinct, and misses further points near the edges by about 2 meV.", "Each mass is that of one parabolic band with as many holes and the same conductivity or Seebeck coefficient.", "While one sign of carrier conducts, the coefficient depends on how the relaxation time changes with energy, and not on its length. The second set of values has scattering in proportion to the density of states, which in doped crystals missed measurements by more, nearly always falling short, and sometimes had the wrong sign.", "The highest power factor is sought among the dopings of 10¹⁷ to 10²¹ per cm³ that give the coefficient the carriers' own sign, and leave the Fermi level within 0.5 eV of the gap.", "Doping only moves the Fermi level in the static crystal's bands, which is crude at 10²¹ per cm³. Phonon drag and polarons are left out, and whether the crystal can be so doped or so heated isn't calculated."], "caution": "Some of these results are doubtful; see the notes after them.", "structure": {"cell": {"a": 6.676, "b": 3.842, "c": 7.996, "beta": 107.52}, "sites": [["Ca", "2e", 0.1767, 0.25, 0.3725], ["Ca", "2e", 0.191, 0.25, 0.9661], ["Zn", "2e", 0.5339, 0.25, 0.7497], ["As", "2e", 0.6931, 0.25, 0.3034], ["N", "2e", 0.8327, 0.25, 0.8286]], "relaxed_in": "r²SCAN", "starting_structure": "a calculated one from the Alexandria database"}, "values": {"net_doping_per_cm3": [1e+18, 1e+19, 1e+20, 1e+21], "seebeck_coefficient_microvolt_per_K": {"300 K": [409, 220, 79, 19], "600 K": [511, 316, 146, 40], "900 K": [574, 378, 195, 61]}, "seebeck_coefficient_with_scattering_by_density_of_states_microvolt_per_K": {"300 K": [350, 166, 39, 16], "600 K": [444, 250, 85, 21], "900 K": [502, 306, 128, 29]}, "seebeck_coefficient_by_axis_microvolt_per_K": {"best conducting": {"300 K": [410, 220, 80, 21], "600 K": [513, 318, 148, 43], "900 K": [578, 381, 199, 64]}, "second": {"300 K": [409, 219, 77, -13], "600 K": [507, 312, 139, 0], "900 K": [561, 364, 178, 13]}, "third": {"300 K": [401, 211, 63, -14], "600 K": [485, 289, 108, -19], "900 K": [527, 330, 139, -16]}}, "conductivity_over_relaxation_time_1e18_per_ohm_m_s": {"300 K": [0.11, 1.0, 9.3, 64], "600 K": [0.096, 0.95, 8.8, 63], "900 K": [0.088, 0.88, 8.3, 62]}, "conductivity_over_relaxation_time_by_axis_1e18_per_ohm_m_s": {"best conducting": {"300 K": [0.27, 2.7, 24, 180], "600 K": [0.25, 2.5, 23, 180], "900 K": [0.23, 2.3, 22, 170]}, "second": {"300 K": [0.026, 0.26, 2.3, 9.2], "600 K": [0.024, 0.24, 2.2, 9.4], "900 K": [0.021, 0.21, 1.9, 9.0]}, "third": {"300 K": [0.019, 0.18, 1.4, 2.0], "600 K": [0.015, 0.15, 1.2, 2.1], "900 K": [0.012, 0.11, 0.95, 2.1]}}, "undoped_seebeck_coefficient_microvolt_per_K": {"900 K": 503}, "undoped_seebeck_coefficient_with_scattering_by_density_of_states_microvolt_per_K": {"900 K": 804}, "undoped_seebeck_coefficient_by_axis_microvolt_per_K": {"best conducting": {"900 K": 671}, "second": {"900 K": -66}, "third": {"900 K": -237}}, "undoped_conductivity_over_relaxation_time_1e18_per_ohm_m_s": {"900 K": 0.0018}, "undoped_conductivity_over_relaxation_time_by_axis_1e18_per_ohm_m_s": {"best conducting": {"900 K": 0.0043}, "second": {"900 K": 0.00063}, "third": {"900 K": 0.00049}}, "undoped_carriers_of_each_sign_per_cm3": {"900 K": 1.6e+16}, "fermi_level_below_the_valence_band_top_eV": {"300 K": [-0.06, 0.01, 0.13, 0.47], "600 K": [-0.17, -0.05, 0.11, 0.47], "900 K": [-0.32, -0.14, 0.07, 0.46]}, "conductivity_mass_in_electron_masses": {"300 K": [0.27, 0.27, 0.3, 0.44], "600 K": [0.29, 0.3, 0.32, 0.45], "900 K": [0.32, 0.32, 0.34, 0.46]}, "seebeck_mass_in_electron_masses": {"300 K": [0.52, 0.53, 0.59, 0.62], "600 K": [0.57, 0.58, 0.63, 0.67], "900 K": [0.62, 0.63, 0.66, 0.69]}, "highest_power_factor_over_relaxation_time_1e10_W_per_m_K2_s": {"300 K": 6.1, "600 K": 20, "900 K": 35}, "doping_at_that_power_factor_per_cm3": {"300 K": 4e+19, "600 K": 2e+20, "900 K": 3e+20}, "seebeck_coefficient_at_that_power_factor_microvolt_per_K": {"300 K": 120, "600 K": 108, "900 K": 134}, "gap_of_these_bands_eV": 1.45}, "ground_state": {"method": "r²SCAN", "program": "dft", "energy_above_hull_meV_per_atom": 0, "magnetic_order": "none"}, "notes_on_the_results": {"notes": ["The bands are r²SCAN's, corrected by a fit to HSE06's own levels at 54 k-points. Near the edges the fit misses a point that is left out of it by about 9 meV, on average.", "The bands have a gap of 1.45 eV, against a gap of 1.02 eV in r²SCAN with spin–orbit coupling.", "Within 0.3 eV of their top, the valence bands have maxima at Γ (one valley). Near the conduction band's bottom the fit misses one of HSE06's own levels by 46 meV.", "The undoped values hang on the gap, and the coefficient above all on the assumption that electrons and holes have the same relaxation time. At 900 K they hold only for a perfect crystal, since a real one's defects can outnumber so few carriers. At 900 K the coefficient can be tens of μV/K off, since the sums count no state over 18 kT from the Fermi level. At 300 and 600 K the gap is too wide for the sums to give them.", "The values without an axis are for grains of all orientations side by side. In so low a symmetry the axes are the conductivity's principal ones, which are found anew at each doping and temperature. It can conduct under 5% as well along the third as it does at best, so the coefficient there is of little use, and a few carriers of the other sign can set it.", "The remaining notes are on the crystal's structure and ground state.", "At its size, the gap in r²SCAN is typically 20 to 40% too narrow, by our tests, and can be under half the real one."]}, "run_times": {"this_property": ["r²SCAN+SOC single point with band energies, 10 runs (10 atoms, 50 k-points): from 7 s (bands at 12 k-points) to 34 s (bands at 129 k-points) on 16 vCPUs (AMD EPYC), summing to 3.5 min.", "Gaussian-process model of a hybrid's correction to the bands, 4 runs: 1 s each on 4 vCPUs (AMD EPYC), summing to 4 s.", "HSE06+SOC single point with band energies, 3 runs (10 atoms, 30 k-points, light settings): from 67 s (bands at 12 k-points) to 79 s (bands at 18 k-points) on 16 vCPUs (AMD EPYC), summing to 3.6 min.", "BoltzTraP2, band interpolation and Boltzmann transport (10 atoms, 7 bands, 665 irreducible k-points): 32 s on 4 vCPUs (AMD EPYC).", "BoltzTraP2, band interpolation and search for valleys (10 atoms, 7 bands, 665 irreducible k-points): 26 s on 4 vCPUs (AMD EPYC).", "Together these used 2.0 vCPU-hours."]}}